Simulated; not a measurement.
{"formula": "Al(OH)2Br·2H2O", "space_group": "C2/c", "property": "refractive index and optical absorption", "method": {"name": "r²SCAN+rVV10 by independent particles, moved to HSE06's gap, without excitons, local fields, phonons or spin–orbit coupling", "program": "dft", "known_error": "In our tests on 54 crystals with direct gaps over 1.2 eV, it missed the refractive index measured below the gap by 3% on average, while Abbe numbers were about a quarter too high, and absorption near the edge was often only half the measured."}, "notes": ["Local fields would lower the index and the absorption most for light polarised perpendicular to its chains.", "The onsets share the error of HSE06's gap. In our tests on 19 crystals other than halides to which it gave over 6 eV, HSE06 missed the measured gap, mostly an edge of absorption, by 0.65 eV on average, and was usually too narrow.", "The remaining notes are on the crystal's structure and ground state.", "The gap in r²SCAN+rVV10 is typically 20 to 30% too narrow, by our tests."], "caution": "Some of these results are doubtful; see the notes after them.", "structure": {"cell": {"a": 9.068, "b": 13.168, "c": 5.142, "beta": 122.93}, "sites": [["Al", "4e", 0, 0.0502, 0.25], ["O", "8f", 0.1312, 0.0403, 0.6764], ["O", "8f", 0.1448, 0.1639, 0.2708], ["H", "8f", 0.0902, 0.2162, 0.1094], ["H", "8f", 0.2386, 0.0741, 0.8271], ["H", "8f", 0.2576, 0.1493, 0.2962], ["Br", "4e", 0, 0.6553, 0.25]], "relaxed_in": "r²SCAN+rVV10", "starting_structure": "a measured one from the Crystallography Open Database"}, "values": {"refractive_index_at_long_wavelengths": 1.57, "electronic_permittivity": 2.46, "refractive_index_at_589_nm": 1.58, "refractive_index_at_589_nm_by_polarisation": {"along b": 1.56, "at 4° from c": 1.57, "nearly perpendicular to the bc plane": 1.61}, "birefringence_at_long_wavelengths": 0.048, "birefringence_at_589_nm": 0.05, "abbe_number": 52, "onset_of_direct_absorption_at_1_per_μm_eV": 6.36, "onset_above_band_gap_eV": 0.06, "onset_of_direct_absorption_at_10_per_μm_eV": 6.97, "direct_absorption_at_589_nm_per_μm": 0, "efficiency_of_an_ideal_solar_cell_0.5_μm_thick_by_direct_absorption_percent": 0.0}, "ground_state": {"method": "r²SCAN+rVV10", "program": "dft", "energy_above_hull_meV_per_atom": 3, "magnetic_order": "none"}, "notes_on_the_results": {"notes": ["Every transition is moved up by 0.85 eV, which makes the least direct gap 6.30 eV, as in HSE06. That is also its band gap.", "The transition across r²SCAN+rVV10's least direct gap, at Γ, is allowed: its Kane energy 2|p|²/m is 1.88 eV, as a mean over polarisations. Another strong transition lies only 0.11 eV higher, and isn't counted.", "Some polarisation reaches 1 per μm at 6.31 eV, and at 6.44 eV all of them do, a spread of 0.13 eV. The first polarisation lies along b and the last at 19° from a, 90° apart.", "Up to 13 eV, the mean ε₂, smoothed, has a peak of 3.7 at 10.0 eV.", "Spin–orbit coupling, which is left out, narrows the least direct gap by 0.12 eV, and may move the onsets by as much."]}, "run_times": {"this_property": ["HSE06 single point with band energies (24 atoms, 24 k-points, bands at 6 k-points): 16 s on 16 vCPUs (AMD EPYC).", "r²SCAN+rVV10 single point with independent-particle optics, 2 runs (24 atoms, 72 k-points): 9 s (1 k-point for the optics, 41 empty bands) and 57 s (61 empty bands) on 16 vCPUs (AMD EPYC).", "Together these used 22 vCPU-minutes."]}}